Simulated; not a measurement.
{"formula": "Cu2ZnSnSe4", "space_group": "I-4", "property": "lattice thermal conductivity", "of": {"temperature_K": 600}, "method": {"name": "the phonons' Boltzmann equation with three-phonon, four-phonon and isotope scattering but none by electrons, and wave-like tunnelling between branches, on forces from r²SCAN", "program": "The DFT code, phono3py 4.13 and FourPhonon 1.3, with our own scripts for the force constants", "known_error": "In our tests near 300 K, some in PBEsol, crystals that were too anharmonic for this method or had imaginary modes came out at 0.3 to 4 times the measured value."}, "notes": ["The crystal is taken as perfectly ordered, and any mixing of its elements on one kind of site, as in a solid solution, would usually lower the conductivity, and greatly if their masses differ widely.", "In r²SCAN the crystal has no gap, or one of under 0.1 eV. Heat that electrons carry, which is most of a good metal's, is left out, and so is their scattering of phonons. In our test, InAs, InSb and black phosphorus, whose calculated gaps are under 0.1 eV, came within 13% of their measured conductivities. Cu, TiC and θ-TaN came within 15% of the lattice's part in published calculations that have that scattering, but W was 4 times as high. Al was about 2 to 3.5 times as high as published even without it.", "The supercells' electrons are smeared by 0.2 eV, which weakens any anomaly that comes from the Fermi surface.", "Wavevectors q are in the reciprocal axes of the conventional cell.", "The values leave out spin–orbit coupling.", "The remaining notes are on the crystal's structure and ground state.", "r²SCAN puts Cu's and Ag's filled d levels too high, so such a compound's gap is typically 0.6 to 1.1 eV too narrow, and can close."], "caution": "Some of these results are doubtful; see the notes after them.", "structure": {"cell": {"a": 5.7, "c": 11.378}, "sites": [["Cu", "2a", 0, 0, 0], ["Cu", "2c", 0, 0.5, 0.25], ["Zn", "2b", 0, 0, 0.5], ["Sn", "2d", 0, 0.5, 0.75], ["Se", "8g", 0.2333, 0.259, 0.1201]], "relaxed_in": "r²SCAN", "starting_structure": "a calculated one from the Materials Project"}, "values": {"conductivity_W_per_m_K": null}, "measured": ["The measured thermal conductivity of the lattice is 3.75 W/(m K), at slightly above 300 K, on a pressed powder (quoted by Skelton et al., Physical Chemistry Chemical Physics, 2017).", "Defects scatter too, so a real sample's value tends to lie below a perfect crystal's."], "ground_state": {"method": "r²SCAN", "program": "dft", "energy_above_hull_meV_per_atom": 6, "magnetic_order": "none"}, "notes_on_the_results": {"notes": ["The conductivity isn't settled at 600 K, since in displacements as large as thermal motion's the cubic forces are 31.7% of the harmonic ones, and we trust this perturbation theory only up to 30%. The fitted force constants give no imaginary phonon.", "The solution itself came to 3.17 W/(m K), as a mean over directions. That and the figures below may be far off, and count as no values. In our tests, crystals that were too anharmonic mostly came out at 0.4 to 0.9 times their measured conductivities, but CuI at 4 times. The force constants were fitted to the forces in 178 randomly displaced supercells, without the long-range forces of Born charges, which need a gap.", "By direction, the solution came to 3.10 W/(m K) in the plane of a and b, and 3.32 along c.", "The heat capacity is 1.77 MJ/(m³ K). In displacements as large as classical thermal motion's, the cubic forces are 32% of the harmonic ones. The strongest bonds set that figure, which says little of a loosely held atom. Over all the modes, most of which carry little heat, the phonons' widths are on average 6.6% of their frequencies, and would be 3.8% without four-phonon scattering. Four-phonon collisions make 27% of the scattering of those that carry the heat.", "Half of the heat is carried by phonons below 26 cm⁻¹, and nine tenths below 69, in a spectrum that reaches 234 and whose widest gap runs from 158 to 172. Half is carried by free paths of over 95 nm, in modes that hold 0.40% of the heat capacity. Half is carried by phonons that are faster than 2.3 km/s, and half by those that live longer than 48 ps. These medians follow whichever modes still carry the heat, so more scattering can raise them.", "By frequency, 27% of the heat is carried below 20 cm⁻¹, and from there, in steps of 10 cm⁻¹, the shares are 30, 14, 11, 5, 3, 3 and 2%, with 5% above 90. By branch, counted from the lowest at each wavevector, the first 6 carry 35, 27, 24, 1, 1 and 3%, and the other 18 together 9%.", "These are the 8 modes with the largest shares of the heat on this mesh of 1,210 wavevectors, each with its number of equivalent wavevectors, its frequency, speed and lifetime, and their joint share: branch 3 at q = (1/11, 0, 0), ×4, 21 cm⁻¹, 3.9 km/s, 130 ps, 8.7%; branch 3 at q = (0, 0, 1/5), ×2, 23 cm⁻¹, 3.9 km/s, 110 ps, 4.2%; branch 2 at q = (1/11, 0, 1/5), ×8, 20 cm⁻¹, 2.4 km/s, 85 ps, 4.0%; branch 2 at q = (1/11, 0, 0), ×4, 13 cm⁻¹, 2.5 km/s, 140 ps, 3.7%; branch 1 at q = (1/11, 0, 1/5), ×8, 13 cm⁻¹, 1.7 km/s, 160 ps, 3.5%; branch 1 at q = (1/11, 0, 0), ×4, 13 cm⁻¹, 2.5 km/s, 130 ps, 3.3%; branch 3 at q = (1/11, 0, 1/5), ×8, 34 cm⁻¹, 4.1 km/s, 23 ps, 3.1%; branch 2 at q = (1/11, 1/11, 1/5), ×8, 19 cm⁻¹, 1.9 km/s, 95 ps, 2.5%. The modes nearest Γ also stand for the longer waves that the mesh misses, so their shares, and those of the lowest frequencies, depend on the mesh. The four-phonon rates are sampled at random, so the lifetime and share of a mode that is scattered mostly that way can be far off.", "It would be 38% higher without four-phonon scattering, the same with one isotope of each element, and the same by relaxation times, which treat every collision as resisting the flow. Tunnelling between modes gives 6% of it, or 0.19 W/(m K), which is left out of the shares of the heat above. Tunnelling isn't calculated again for any figure in grains, with one isotope or without four-phonon scattering. Our own correction for the longest sound waves, which phono3py's mesh samples poorly, gives 17% of the conductivity. In grains of 100 nm, whose walls scatter every phonon, it is 1.71 W/(m K), or 54% as much.", "At 600 K its phonons are strongly damped. Heat then also shifts their frequencies, which is left out, and can change the value by a third or more.", "A separate calculation of its harmonic spectrum, by frozen waves, found no imaginary mode at its own wavevectors."]}, "run_times": {"this_property": ["Drawing of randomly displaced supercells: 1 s on 4 vCPUs (Intel Xeon).", "r²SCAN single point, 182 runs: from 14 s (24 atoms, 32 k-points) to 1.9 min (40 atoms, 60 k-points) on 16 vCPUs, summing to 2.1 h.", "phono3py and FourPhonon, phonon Boltzmann transport with three-phonon scattering and randomly sampled four-phonon processes, after a fit of force constants to given forces (8 atoms, 1,210 three-phonon q-points): 4.0 min on 16 vCPUs (AMD EPYC).", "Together these used 35 vCPU-hours."]}}